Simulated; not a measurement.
{"formula": "SrRu2B2", "space_group": "I4/mmm", "property": "electron–phonon coupling and superconductivity", "method": {"name": "Harmonic phonons and their coupling to the electrons by linear response in r²SCAN, without spin–orbit coupling, and then the isotropic Eliashberg equations, with an assumed μ* of 0.13, the conventional value (arXiv:cond-mat/9604124), which we take at the phonons' root mean square energy", "program": "dft", "known_error": "In our tests on 39 superconductors it gave 0.3 to 5.5 times the measured transition temperature, and typically 1.3 times, on 20 its λ was typically 1.5 times the value inferred from experiment, and a few metals that hardly superconduct, or don't, got transitions of up to 12 K."}, "notes": ["The mesh of phonons stands for a supercell 11 Å wide. The electrons' smearing of 0.4 eV, with which the phonons were calculated, can hide a weak charge-density wave. For the sums over the Fermi surface, the phonons and their coupling were interpolated onto a much denser mesh.", "A transition temperature of zero means that none was found down to 0.1 K.", "Our own script gets the gap at 0 K, which is Δ and not 2Δ, from the isotropic transition by Mitrović's fit, the coherence length from that gap, and the penetration depth from λ and the plasma energy, as means over directions for a crystal without defects."], "caution": "Some of these results are doubtful; see the notes after them.", "structure": {"cell": {"a": 4.007, "c": 10.434}, "sites": [["Sr", "2a", 0, 0, 0], ["Ru", "4d", 0, 0.5, 0.25], ["B", "4e", 0, 0, 0.3068]], "relaxed_in": "r²SCAN", "starting_structure": "a calculated one, made by putting other elements into a structure from the Materials Project or the Crystallography Open Database and relaxing it with the learned potential PET-OMat"}, "values": {"electron_phonon_coupling_lambda": 0.37, "lambda_by_the_element_that_moves": {"Sr": 0.06, "Ru": 0.22, "B": 0.09}, "three_lowest_branches_share_of_lambda_percent": 28, "most_strongly_coupled_share_of_the_zone_that_gives_half_of_lambda_percent": 38, "superconducting_temperature_K": 0.17, "superconducting_temperature_at_other_mu_star_K": {"0.10": 0.5, "0.16": 0}, "superconducting_temperature_anisotropic_K": 0.23, "superconducting_temperature_by_mcmillans_formula_K": 0.21, "superconducting_temperature_by_allen_and_dynes_formula_K": 0.21, "superconducting_gap_meV": 0.026, "london_penetration_depth_nm": 93, "coherence_length_nm": 1800, "sommerfeld_coefficient_with_phonon_enhancement_mJ_per_K2_per_mol_of_formula_units": 6.9, "states_of_both_spins_at_fermi_level_per_eV_per_atom": 0.43, "plasma_energy_eV": 2.5, "root_mean_square_fermi_speed_1e6_m_per_s": 0.3, "coupling_weighted_logarithmic_mean_phonon_energy_meV": 21, "coupling_weighted_root_mean_square_phonon_energy_meV": 32, "lambda_times_mean_square_phonon_energy_meV2": 380, "phonon_energy_below_which_half_of_lambda_lies_meV": 20, "highest_phonon_energy_meV": 88}, "ground_state": {"method": "r²SCAN", "program": "dft", "energy_above_hull_meV_per_atom": 0, "magnetic_order": "none"}, "notes_on_the_results": {"notes": ["The anisotropic transition temperature is from equations that let the gap vary over the Fermi surface, and follow the density of states away from the Fermi level. At a quarter of that temperature, the middle 90% of the states at the Fermi level have gaps of 0.025 to 0.047 meV, a spread of 66% of their mean. With a transition under 1 K, that spread is unsure, and isn't among the values.", "With an eighth of the points on the mesh for the Fermi surface, λ comes out within 1%, and the transition within 0.1 K. The full mesh's density of states is within 3% of the converged one. The phonons' own mesh wasn't refined. At q = (0.5, 0, 0.5) in the reciprocal axes of the cell that is given, where a distortion would double the primitive cell, the phonons are merely interpolated, so an instability there could be missed."]}, "run_times": {"this_property": ["r²SCAN single point, 2 runs (5 atoms): 6 s (128 k-points) and 10 s (1,125 k-points) on 4 vCPUs (Intel Xeon).", "r²SCAN relaxation (5 atoms, 512 k-points, 3 steps): 12 s on 4 vCPUs (Intel Xeon).", "r²SCAN DFPT electron–phonon coupling with its ground state, Boltzmann resistivity and Eliashberg equations (5 atoms, 432 k-points, 16-point q-mesh, 8,192-point fine k- and q-mesh): 71 min on 16 vCPUs (Intel Xeon).", "Together these used 19 vCPU-hours."]}}